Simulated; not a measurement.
{"formula": "Ag3In(AsO4)2", "space_group": "C2/m", "property": "electric field gradients and quadrupole couplings", "method": {"name": "r²SCAN", "program": "dft", "known_error": "In our tests on 74 crystals, 83 quadrupole couplings of various elements lay typically 10% from the measured ones, and within 25% four times in five, though small ones can be far off."}, "notes": ["The gradients are for atoms at rest. Vzz is the tensor's principal value of largest size. A coupling is the size of eQVzz/h, for the isotope's tabulated quadrupole moment Q (Stone, IAEA, INDC(NDS)-0833, 2021). A site's number counts its element's sites in the structure's order.", "Spin–orbit coupling is left out, which can move the gradients at and beside In. In our tests it moved some heavy elements' by next to nothing, and Bi's in Bi₂Se₃ by over half.", "The remaining notes are on the crystal's structure and ground state.", "r²SCAN puts Cu's and Ag's filled d levels too high, so such a compound's gap is typically 0.8 to 1.5 eV too narrow, and can close."], "caution": "Some of these results are doubtful; see the notes after them.", "structure": {"cell": {"a": 9.048, "b": 5.743, "c": 7.259, "beta": 92.7}, "sites": [["Ag", "2a", 0, 0, 0], ["Ag", "4i", 0.3215, 0, 0.8123], ["In", "2c", 0, 0, 0.5], ["As", "4i", 0.3443, 0, 0.2963], ["O", "4i", 0.2388, 0, 0.4816], ["O", "4i", 0.2386, 0, 0.1002], ["O", "8j", 0.0391, 0.2657, 0.7072]], "relaxed_in": "r²SCAN", "starting_structure": "a calculated one, made by putting other elements into a structure from the Materials Project or the Crystallography Open Database and relaxing it with the learned potential PET-OMat"}, "values": {"sites": {"Ag1": {"Vzz_1e21_V_per_m2": -10.3, "asymmetry": 0.53}, "Ag2": {"Vzz_1e21_V_per_m2": -9.91, "asymmetry": 0.04}, "In": {"Vzz_1e21_V_per_m2": 5.6, "asymmetry": 0.16, "isotope": "115In", "quadrupole_coupling_size_MHz": 104, "highest_NQR_line_MHz": 17.4}, "As": {"Vzz_1e21_V_per_m2": 2.37, "asymmetry": 0.85, "Vzz_axis": "along b", "isotope": "75As", "quadrupole_coupling_size_MHz": 17.8, "highest_NQR_line_MHz": 9.95}, "O1": {"Vzz_1e21_V_per_m2": 13.8, "asymmetry": 0.58, "isotope": "17O", "quadrupole_coupling_size_MHz": 8.54, "highest_NQR_line_MHz": 2.42}, "O2": {"Vzz_1e21_V_per_m2": 13.4, "asymmetry": 0.32, "isotope": "17O", "quadrupole_coupling_size_MHz": 8.28, "highest_NQR_line_MHz": 2.44}, "O3": {"Vzz_1e21_V_per_m2": 12.4, "asymmetry": 0.34, "isotope": "17O", "quadrupole_coupling_size_MHz": 7.65, "highest_NQR_line_MHz": 2.25}}}, "ground_state": {"method": "r²SCAN", "program": "dft", "energy_above_hull_meV_per_atom": 10, "magnetic_order": "none"}, "notes_on_the_results": {"notes": ["By Löwdin's projections, As's p orbital along the axis of Vzz holds 0.69 electrons, and the two across it 0.67 each on average. These counts move charge from anions to cations, so they compare only between sites with like neighbours, and to about 0.03 electron. In our tests an imbalance of under 0.2 electron followed the gradient poorly.", "Where the asymmetry is near 1, Vzz's sign and axis say little."]}, "run_times": {"this_property": ["r²SCAN single point with electric field gradients (14 atoms, 200 k-points): 18 s on 4 vCPUs (AMD EPYC).", "r²SCAN single point (14 atoms, 200 k-points): 26 s on 4 vCPUs (AMD EPYC).", "Together these used 2.9 vCPU-minutes."]}}